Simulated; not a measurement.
{"formula": "Cd4BeSe5", "space_group": "I-4", "property": "point defect", "of": {"defect": "interstitial H"}, "method": {"name": "DD-RSH-CAM supercell at one k-point, with the atoms held where r²SCAN+rVV10 left them after a search in PBEsol, and corrected for its size", "program": "VASP 6.6.1, with our DFT code for the band gap and the permittivities, and pydefect 0.10.1 for the correction", "known_error": "Hydrogen's levels were 0.13 eV from measured ones on average in eight semiconductors."}, "notes": ["Charges from +1 to −1 were calculated, in a supercell of 50 atoms whose images lie 11.0 Å apart. There, at one mean-value k-point, away from Γ, VASP relaxed twelve defect structures with PBEsol, and then, with r²SCAN+rVV10, the best at each charge that the defect held. A relaxation stops, often at its first step in the second functional, once it is predicted to gain under 4 meV more in the first or 8 meV in the second, and that gain is counted. One that runs out of steps may have up to 50 meV left. The size correction (after Kumagai and Oba) uses a static permittivity of 9.7 to 9.8 by axis.", "Only its likeliest places were calculated, so a lower one may have been missed. Only the nearest neighbours are listed, so longer bonds may be left out.", "The remaining notes are on the crystal's structure and ground state.", "The gap in r²SCAN+rVV10 is typically 20 to 30% too narrow, by our tests."], "values": {"host_band_gap_eV": 2.44, "stable_charges": [1, -1], "transition_levels": [{"charges": "+1/-1", "above_valence_band_eV": 2.02, "below_conduction_band_eV": 0.42}]}, "structure": {"cell": {"a": 9.291, "c": 5.929}, "sites": [["Cd", "8g", 0.1036, 0.2903, 0.4995], ["Be", "2a", 0, 0, 0], ["Se", "2c", 0, 0.5, 0.25], ["Se", "8g", 0.085, 0.8198, 0.7844]], "relaxed_in": "r²SCAN+rVV10", "starting_structure": "a calculated one, made by putting other elements into a structure from the Materials Project or the Crystallography Open Database and relaxing it with the learned potential PET-OMat"}, "ground_state": {"method": "r²SCAN+rVV10", "program": "our DFT code", "energy_above_hull_meV_per_atom": 15, "magnetic_order": "none"}, "notes_on_the_results": {"notes": ["VASP then ran DD-RSH-CAM on three of the defect's structures and on the perfect cell, with the atoms held. Those are the states that were stable in r²SCAN or might become so, and the hybrid hasn't tested any other charge. The valence-band top is the perfect cell's highest level, moved by r²SCAN's step from its k-point to the true top, and the gap of 2.4 eV is DD-RSH-CAM's by our DFT code. DD-RSH-CAM's share of exact exchange falls from 100% at short range to 16% at long range, which is the inverse of the crystal's electronic permittivity, and is half way between at 0.4 Å.", "As the Fermi level rises through the gap, the defect's charge goes from +1 to −1. (+1/−1) lies 2.02 eV above the valence-band top and 0.42 eV below the conduction-band bottom. It takes more than one electron at once (negative U), and there the charge 0 lies 0.40 eV higher by a hydrogen-like estimate.", "Counting from the valence-band top, the study from r²SCAN+rVV10's energies, in HSE06's gap of 2.0 eV, has (+1/−1) at 1.55 eV. That puts (+1/−1) 0.42 eV below HSE06's conduction-band bottom.", "At a charge of +1, it has 1 Se at 1.49 Å. At a charge of −1, it has 3 Cd at 1.92 to 2.31 Å."]}, "run_times": {"this_property": ["Our DFT code, r²SCAN DFPT permittivity and Born charges with their ground state (10 atoms, 96 k-points, 8×8×8 k-mesh for the density and further k-points of its own for the field's response): 92 s on 16 vCPUs (AMD EPYC).", "Our DFT code, RPA@r²SCAN dielectric matrix at one q-point with its ground state (10 atoms, 3 k-points, 1,068 empty bands, 150 eV screening cutoff): 36 s on 16 vCPUs (AMD EPYC).", "Our DFT code, DD-RSH-CAM single point (10 atoms, 81 k-points): 1.8 min on 16 vCPUs (AMD EPYC).", "Our DFT code, r²SCAN single point, 2 runs (10 atoms): 8 s (32 k-points) and 23 s (160 k-points) on 4 vCPUs (AMD EPYC).", "Our DFT code, r²SCAN single point with band energies, 2 runs (10 atoms, 32 k-points): 9 s (bands at 3 k-points) and 19 s (bands at 42 k-points) on 4 vCPUs (AMD EPYC).", "Our DFT code, HSE06 single point (10 atoms, 45 k-points): 55 s on 16 vCPUs (AMD EPYC).", "Our DFT code, r²SCAN single point with band energies (10 atoms, 5×5×5 k-mesh, bands at 4 k-points): 18 s on 4 vCPUs (AMD EPYC).", "Our DFT code, r²SCAN DFPT Γ-point phonons, permittivity and Born charges with their ground state (10 atoms, 81 k-points, 192-point k-mesh for the density and further k-points of its own for the field's response): 1.8 min on 16 vCPUs (AMD EPYC).", "pydefect, finite-size charge corrections, 18 runs: 1 to 3 s each on 4 vCPUs (AMD EPYC), summing to 32 s.", "Its runs, timed or not, include those on the perfect crystal, and the semilocal search for the defect's structures."]}}